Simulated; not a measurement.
{"formula": "Eu2(C2O4)(HPO3)2·4H2O", "space_group": "P-1", "property": "infrared spectrum", "method": {"name": "r²SCAN, from the harmonic vibrations at Γ and the Born charges, with those charges from Berry phases, and with the electronic permittivity in HSE06", "program": "dft", "known_error": "In our tests of r²SCAN on 200 measured infrared and Raman lines of 41 crystals, half of the frequencies were within 1.6% and nine in ten within 7%, soft ones worst, but no intensity was compared with a measurement; none of those tests was on a magnet."}, "notes": ["In our tests HSE06's electronic permittivity was 5% below the measured one in MnO, but 20 and 51% above it in two compounds of Eu.", "By symmetry, the optical modes are 45Ag, seen in Raman spectra alone; and 42Au, seen in infrared spectra alone.", "Only a few kinds of bond are examined in naming a mode's motion, so it may also stretch others.", "The lines are at their harmonic, transverse frequencies. Stability away from Γ wasn't calculated. Intensities are areas, averaged over directions and for a mole of the formula as it's written. A relative one has the largest as 100, and is null where symmetry forbids the line. Only the main shares of the kinetic energy are given.", "Harmonic stretches of bonds to H lie several per cent above the real ones.", "The remaining notes are on the crystal's structure and ground state.", "r²SCAN puts Eu's filled 4f levels too high, which narrows the gap of a compound of divalent Eu or closes it, and its volume can be 5% too small. It also binds trivalent Eu too weakly, by about 0.6 eV for each Eu atom beyond its usual error, in our test against measurement.", "Beside the open 4f shell of trivalent Ce, Eu or Yb, the gap in r²SCAN usually opens at the 4f levels, and was 4 to 8 times too narrow in our tests on five oxides.", "r²SCAN can choose the wrong magnetic order, or give one to a crystal that really has none."], "caution": "Some of these results are doubtful; see the notes after them.", "structure": {"cell": {"a": 6.562, "b": 6.962, "c": 7.596, "alpha": 110.26, "beta": 94.99, "gamma": 90.3}, "sites": [["Eu", "2i", 0.129, 0.2217, 0.4356], ["H", "2i", 0.1775, 0.5174, 0.8258], ["H", "2i", 0.2855, 0.3292, 0.8654], ["H", "2i", 0.3849, 0.7084, 0.2947], ["H", "2i", 0.5552, 0.1604, 0.9413], ["H", "2i", 0.5356, 0.7606, 0.8668], ["C", "2i", 0.0712, 0.9127, -0.0005], ["P", "2i", 0.328, 0.742, 0.4755], ["O", "2i", 0.0686, 0.7642, 0.8472], ["O", "2i", 0.1791, 0.932, 0.149], ["O", "2i", 0.1787, 0.5673, 0.4641], ["O", "2i", 0.1999, 0.936, 0.5339], ["O", "2i", 0.2053, 0.3722, 0.7708], ["O", "2i", 0.4349, 0.2215, 1.0008], ["O", "2i", 0.4775, 0.2385, 0.3951]], "relaxed_in": "r²SCAN", "starting_structure": "a measured one from the Crystallography Open Database"}, "values": {"infrared_active_lines": 42, "strongest_line_cm-1": 3347, "its_intensity_km_per_mol": 3680, "total_intensity_km_per_mol": 24744, "highest_polar_longitudinal_frequency_cm-1": 3679, "lines": [{"frequency_cm-1": 61, "symmetry": "Au", "relative_intensity": 1, "raman_active": false, "kinetic_energy": "O 87%", "motion": "shifts H₂O groups"}, {"frequency_cm-1": 68, "symmetry": "Ag", "relative_intensity": null, "raman_active": true, "kinetic_energy": "O 80%"}, {"frequency_cm-1": 86, "symmetry": "Ag", "relative_intensity": null, "raman_active": true, "kinetic_energy": "O 79%", "motion": "shifts H₂O groups"}, {"frequency_cm-1": 96, "symmetry": "Au", "relative_intensity": 0, "raman_active": false, "kinetic_energy": "O 67%"}, {"frequency_cm-1": 98, "symmetry": "Ag", "relative_intensity": null, "raman_active": true, "kinetic_energy": "O 57%, Eu 36%"}, {"frequency_cm-1": 108, "symmetry": "Ag", "relative_intensity": null, "raman_active": true, "kinetic_energy": "Eu 50%, O 42%"}, {"frequency_cm-1": 110, "symmetry": "Au", "relative_intensity": 0, "raman_active": false, "kinetic_energy": "O 91%", "motion": "shifts H₂O groups"}, {"frequency_cm-1": 118, "symmetry": "Ag", "relative_intensity": null, "raman_active": true, "kinetic_energy": "Eu 61%, O 30%"}, {"frequency_cm-1": 121, "symmetry": "Ag", "relative_intensity": null, "raman_active": true, "kinetic_energy": "O 47%, Eu 39%"}, {"frequency_cm-1": 124, "symmetry": "Au", "relative_intensity": 2, "raman_active": false, "kinetic_energy": "O 53%, Eu 19%, P 18%"}, {"frequency_cm-1": 126, "symmetry": "Ag", "relative_intensity": null, "raman_active": true, "kinetic_energy": "O 50%, Eu 37%"}, {"frequency_cm-1": 130, "symmetry": "Au", "relative_intensity": 0, "raman_active": false, "kinetic_energy": "O 73%"}, {"frequency_cm-1": 140, "symmetry": "Ag", "relative_intensity": null, "raman_active": true, "kinetic_energy": "O 81%", "motion": "shifts H₂O groups"}, {"frequency_cm-1": 148, "symmetry": "Au", "relative_intensity": 0, "raman_active": false, "kinetic_energy": "O 78%"}, {"frequency_cm-1": 149, "symmetry": "Ag", "relative_intensity": null, "raman_active": true, "kinetic_energy": "O 92%", "motion": "turns HPO₃ groups"}, {"frequency_cm-1": 152, "symmetry": "Au", "relative_intensity": 2, "raman_active": false, "kinetic_energy": "O 82%"}, {"frequency_cm-1": 164, "symmetry": "Ag", "relative_intensity": null, "raman_active": true, "kinetic_energy": "O 89%"}, {"frequency_cm-1": 172, "symmetry": "Ag", "relative_intensity": null, "raman_active": true, "kinetic_energy": "O 82%"}, {"frequency_cm-1": 175, "symmetry": "Au", "relative_intensity": 2, "raman_active": false, "kinetic_energy": "O 74%"}, {"frequency_cm-1": 182, "symmetry": "Au", "relative_intensity": 2, "raman_active": false, "kinetic_energy": "O 85%"}, {"frequency_cm-1": 191, "symmetry": "Ag", "relative_intensity": null, "raman_active": true, "kinetic_energy": "O 61%, Eu 21%"}, {"frequency_cm-1": 196, "symmetry": "Au", "relative_intensity": 3, "raman_active": false, "kinetic_energy": "O 67%"}, {"frequency_cm-1": 212, "symmetry": "Au", "relative_intensity": 6, "raman_active": false, "kinetic_energy": "O 67%"}, {"frequency_cm-1": 218, "symmetry": "Ag", "relative_intensity": null, "raman_active": true, "kinetic_energy": "O 80%", "motion": "turns HPO₃ groups"}, {"frequency_cm-1": 232, "symmetry": "Ag", "relative_intensity": null, "raman_active": true, "kinetic_energy": "O 86%", "motion": "stretches Eu–O"}, {"frequency_cm-1": 233, "symmetry": "Au", "relative_intensity": 18, "raman_active": false, "kinetic_energy": "O 61%, Eu 28%", "motion": "stretches Eu–O"}, {"frequency_cm-1": 239, "symmetry": "Au", "relative_intensity": 5, "raman_active": false, "kinetic_energy": "O 68%"}, {"frequency_cm-1": 245, "symmetry": "Au", "relative_intensity": 1, "raman_active": false, "kinetic_energy": "O 86%"}, {"frequency_cm-1": 250, "symmetry": "Ag", "relative_intensity": null, "raman_active": true, "kinetic_energy": "O 75%", "motion": "turns C₂O₄ groups"}, {"frequency_cm-1": 262, "symmetry": "Ag", "relative_intensity": null, "raman_active": true, "kinetic_energy": "O 84%", "motion": "shifts H₂O groups"}, {"frequency_cm-1": 269, "symmetry": "Ag", "relative_intensity": null, "raman_active": true, "kinetic_energy": "O 84%", "motion": "stretches Eu–O"}, {"frequency_cm-1": 272, "symmetry": "Au", "relative_intensity": 10, "raman_active": false, "kinetic_energy": "O 89%", "motion": "turns HPO₃ groups"}, {"frequency_cm-1": 347, "symmetry": "Ag", "relative_intensity": null, "raman_active": true, "kinetic_energy": "O 83%", "motion": "shifts H₂O groups"}, {"frequency_cm-1": 352, "symmetry": "Au", "relative_intensity": 3, "raman_active": false, "kinetic_energy": "O 84%", "motion": "shifts H₂O groups"}, {"frequency_cm-1": 376, "symmetry": "Au", "relative_intensity": 10, "raman_active": false, "kinetic_energy": "H 51%, O 45%"}, {"frequency_cm-1": 401, "symmetry": "Au", "relative_intensity": 10, "raman_active": false, "kinetic_energy": "O 56%, H 40%"}, {"frequency_cm-1": 412, "symmetry": "Au", "relative_intensity": 5, "raman_active": false, "kinetic_energy": "O 78%", "motion": "bends HPO₃ groups"}, {"frequency_cm-1": 440, "symmetry": "Ag", "relative_intensity": null, "raman_active": true, "kinetic_energy": "O 49%, H 41%", "motion": "bends HPO₃ groups"}, {"frequency_cm-1": 456, "symmetry": "Ag", "relative_intensity": null, "raman_active": true, "kinetic_energy": "H 57%, O 36%", "motion": "turns H₂O groups"}, {"frequency_cm-1": 474, "symmetry": "Au", "relative_intensity": 2, "raman_active": false, "kinetic_energy": "C 65%, O 29%", "motion": "bends C₂O₄ groups"}, {"frequency_cm-1": 507, "symmetry": "Ag", "relative_intensity": null, "raman_active": true, "kinetic_energy": "O 76%"}, {"frequency_cm-1": 514, "symmetry": "Ag", "relative_intensity": null, "raman_active": true, "kinetic_energy": "O 78%"}, {"frequency_cm-1": 526, "symmetry": "Au", "relative_intensity": 2, "raman_active": false, "kinetic_energy": "O 75%, P 16%", "motion": "bends HPO₃ groups"}, {"frequency_cm-1": 533, "symmetry": "Au", "relative_intensity": 2, "raman_active": false, "kinetic_energy": "H 90%", "motion": "turns H₂O groups"}, {"frequency_cm-1": 542, "symmetry": "Ag", "relative_intensity": null, "raman_active": true, "kinetic_energy": "H 78%, O 18%", "motion": "turns H₂O groups"}, {"frequency_cm-1": 545, "symmetry": "Au", "relative_intensity": 12, "raman_active": false, "kinetic_energy": "H 88%", "motion": "turns H₂O groups"}, {"frequency_cm-1": 571, "symmetry": "Ag", "relative_intensity": null, "raman_active": true, "kinetic_energy": "H 62%, O 25%", "motion": "turns H₂O groups"}, {"frequency_cm-1": 584, "symmetry": "Au", "relative_intensity": 20, "raman_active": false, "kinetic_energy": "O 53%, P 38%", "motion": "bends HPO₃ groups"}, {"frequency_cm-1": 592, "symmetry": "Ag", "relative_intensity": null, "raman_active": true, "kinetic_energy": "O 40%, H 35%, P 23%", "motion": "bends HPO₃ groups"}, {"frequency_cm-1": 604, "symmetry": "Ag", "relative_intensity": null, "raman_active": true, "kinetic_energy": "O 80%, C 17%", "motion": "bends C₂O₄ groups"}, {"frequency_cm-1": 645, "symmetry": "Au", "relative_intensity": 3, "raman_active": false, "kinetic_energy": "H 89%", "motion": "turns H₂O groups"}, {"frequency_cm-1": 681, "symmetry": "Ag", "relative_intensity": null, "raman_active": true, "kinetic_energy": "H 95%", "motion": "turns H₂O groups"}, {"frequency_cm-1": 692, "symmetry": "Ag", "relative_intensity": null, "raman_active": true, "kinetic_energy": "H 93%", "motion": "turns H₂O groups"}, {"frequency_cm-1": 693, "symmetry": "Au", "relative_intensity": 7, "raman_active": false, "kinetic_energy": "H 93%", "motion": "turns H₂O groups"}, {"frequency_cm-1": 787, "symmetry": "Au", "relative_intensity": 2, "raman_active": false, "kinetic_energy": "O 64%, C 23%", "motion": "bends C₂O₄ groups"}, {"frequency_cm-1": 826, "symmetry": "Ag", "relative_intensity": null, "raman_active": true, "kinetic_energy": "H 94%", "motion": "turns H₂O groups"}, {"frequency_cm-1": 832, "symmetry": "Au", "relative_intensity": 12, "raman_active": false, "kinetic_energy": "H 84%", "motion": "turns H₂O groups"}, {"frequency_cm-1": 855, "symmetry": "Ag", "relative_intensity": null, "raman_active": true, "kinetic_energy": "C 88%", "motion": "bends C₂O₄ groups"}, {"frequency_cm-1": 920, "symmetry": "Ag", "relative_intensity": null, "raman_active": true, "kinetic_energy": "O 72%, C 26%", "motion": "stretches C–C"}, {"frequency_cm-1": 983, "symmetry": "Au", "relative_intensity": 23, "raman_active": false, "kinetic_energy": "O 73%, P 24%", "motion": "stretches P–O"}, {"frequency_cm-1": 990, "symmetry": "Au", "relative_intensity": 11, "raman_active": false, "kinetic_energy": "H 87%", "motion": "bends HPO₃ groups"}, {"frequency_cm-1": 991, "symmetry": "Ag", "relative_intensity": null, "raman_active": true, "kinetic_energy": "H 62%, O 36%", "motion": "bends HPO₃ groups"}, {"frequency_cm-1": 999, "symmetry": "Ag", "relative_intensity": null, "raman_active": true, "kinetic_energy": "O 51%, H 29%, P 20%", "motion": "stretches P–O"}, {"frequency_cm-1": 1014, "symmetry": "Au", "relative_intensity": 31, "raman_active": false, "kinetic_energy": "O 72%, P 22%", "motion": "stretches P–O"}, {"frequency_cm-1": 1037, "symmetry": "Ag", "relative_intensity": null, "raman_active": true, "kinetic_energy": "H 90%", "motion": "bends HPO₃ groups"}, {"frequency_cm-1": 1037, "symmetry": "Au", "relative_intensity": 8, "raman_active": false, "kinetic_energy": "H 89%", "motion": "bends HPO₃ groups"}, {"frequency_cm-1": 1040, "symmetry": "Ag", "relative_intensity": null, "raman_active": true, "kinetic_energy": "O 66%, P 31%", "motion": "stretches P–O"}, {"frequency_cm-1": 1102, "symmetry": "Ag", "relative_intensity": null, "raman_active": true, "kinetic_energy": "O 58%, P 41%", "motion": "stretches P–O antisymmetrically"}, {"frequency_cm-1": 1104, "symmetry": "Au", "relative_intensity": 83, "raman_active": false, "kinetic_energy": "O 59%, P 40%", "motion": "stretches P–O antisymmetrically"}, {"frequency_cm-1": 1358, "symmetry": "Au", "relative_intensity": 8, "raman_active": false, "kinetic_energy": "O 56%, C 44%", "motion": "stretches C–O symmetrically"}, {"frequency_cm-1": 1483, "symmetry": "Ag", "relative_intensity": null, "raman_active": true, "kinetic_energy": "C 65%, O 35%", "motion": "stretches C–O symmetrically"}, {"frequency_cm-1": 1617, "symmetry": "Au", "relative_intensity": 29, "raman_active": false, "kinetic_energy": "H 53%, C 30%, O 17%", "motion": "bends H₂O groups"}, {"frequency_cm-1": 1619, "symmetry": "Ag", "relative_intensity": null, "raman_active": true, "kinetic_energy": "C 46%, H 37%, O 17%", "motion": "stretches C–O antisymmetrically"}, {"frequency_cm-1": 1657, "symmetry": "Ag", "relative_intensity": null, "raman_active": true, "kinetic_energy": "H 62%, C 25%", "motion": "bends H₂O groups"}, {"frequency_cm-1": 1668, "symmetry": "Au", "relative_intensity": 70, "raman_active": false, "kinetic_energy": "H 41%, C 39%, O 20%", "motion": "stretches C–O antisymmetrically"}, {"frequency_cm-1": 1672, "symmetry": "Au", "relative_intensity": 6, "raman_active": false, "kinetic_energy": "H 93%", "motion": "bends H₂O groups"}, {"frequency_cm-1": 1675, "symmetry": "Ag", "relative_intensity": null, "raman_active": true, "kinetic_energy": "H 87%", "motion": "bends H₂O groups"}, {"frequency_cm-1": 2523, "symmetry": "Ag", "relative_intensity": null, "raman_active": true, "kinetic_energy": "H 97%", "motion": "stretches P–H"}, {"frequency_cm-1": 2524, "symmetry": "Au", "relative_intensity": 4, "raman_active": false, "kinetic_energy": "H 97%", "motion": "stretches P–H"}, {"frequency_cm-1": 3347, "symmetry": "Au", "relative_intensity": 100, "raman_active": false, "kinetic_energy": "H 95%", "motion": "stretches O–H"}, {"frequency_cm-1": 3349, "symmetry": "Ag", "relative_intensity": null, "raman_active": true, "kinetic_energy": "H 94%", "motion": "stretches O–H"}, {"frequency_cm-1": 3508, "symmetry": "Ag", "relative_intensity": null, "raman_active": true, "kinetic_energy": "H 94%", "motion": "stretches O–H"}, {"frequency_cm-1": 3509, "symmetry": "Au", "relative_intensity": 95, "raman_active": false, "kinetic_energy": "H 94%", "motion": "stretches O–H"}, {"frequency_cm-1": 3604, "symmetry": "Au", "relative_intensity": 14, "raman_active": false, "kinetic_energy": "H 96%", "motion": "stretches O–H symmetrically"}, {"frequency_cm-1": 3612, "symmetry": "Ag", "relative_intensity": null, "raman_active": true, "kinetic_energy": "H 96%", "motion": "stretches O–H symmetrically"}, {"frequency_cm-1": 3663, "symmetry": "Ag", "relative_intensity": null, "raman_active": true, "kinetic_energy": "H 92%", "motion": "stretches O–H antisymmetrically"}, {"frequency_cm-1": 3664, "symmetry": "Au", "relative_intensity": 44, "raman_active": false, "kinetic_energy": "H 92%", "motion": "stretches O–H antisymmetrically"}]}, "ground_state": {"method": "r²SCAN", "program": "dft", "energy_above_hull_meV_per_atom": 108, "magnetic_order": "ferromagnetic", "kind_of_order_is_decided_in_this_method": false}, "notes_on_the_results": {"notes": ["The second strongest line, at 3509 cm⁻¹, is 95% as strong as the strongest, so a small error could make them change places.", "The Born charges, as means over directions and each element's atoms, are 4.07 for Eu, 0.40 for H, 1.66 for C, 3.29 for P and −1.58 for O. A line's dipole needn't follow from the mean Born charges, since their principal values run from −0.29 to 1.33 for H, from 0.48 to 3.61 for C, from 1.90 to 4.53 for P and from −3.48 to −0.52 for O.", "The remaining notes are on the crystal's structure and ground state.", "Its Eu has a moment of about 6 μB, which marks it as trivalent, or nearly so. The real trivalent ion has no moment in its ground state, since its orbital moment, which is left out here, cancels its spin. r²SCAN also puts its one empty majority-spin 4f level at or just above the Fermi level, which closes any real gap or makes it far too narrow.", "The magnetic order is undecided, since the lowest states are too close to rank with confidence.", "The gap depends on the order: in r²SCAN and on the same k-points, another state, with opposed spins and no net moment, has a gap that is 0.07 eV wider."]}, "run_times": {"this_property": ["r²SCAN finite-difference Γ-point phonons with their ground state, 2 runs (30 atoms, spin-polarised): 82 min (120 k-points) and 13 h (490 k-points) on 16 vCPUs.", "r²SCAN single point with Berry-phase polarisation, 91 runs (30 atoms, 180 k-points, spin-polarised): 28 s to 3.4 min each on 16 vCPUs, summing to 2.1 h.", "HSE06 single point (30 atoms, 36 k-points, spin-polarised): 3.2 min on 16 vCPUs (Intel Xeon).", "HSE06 DFPT permittivity and Born charges with their ground state (30 atoms, 36 k-points, further k-points of its own for the field's response, spin-polarised): 21 min on 32 vCPUs (Intel Xeon).", "Together these used 277 vCPU-hours."]}}